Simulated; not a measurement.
{"material": "amorphous Ta₀.₈Ti₀.₂O₂.₄ on Si", "family": "amorphous insulators on silicon, germanium and other cubic channels", "design": {"channel": "Si", "host": "Ta", "guest": "Ti", "share": 0.2, "nitrogen": 0}, "what": "one periodic stack of amorphous Ta₀.₈Ti₀.₂O₂.₄ and Si(001), with two interfaces", "formula": "Ta24Ti6O88Si88", "method": "A stack is periodic, with two abrupt interfaces on Si(001), and has no native oxide, interlayer, hydrogen or fixed charge. The insulator has just enough extra anions to take the electrons of the faces' cut bonds. The insulator was melted and quenched between the faces by the learned potential PET-MAD, with every mass set to 25 u, under restraints that keep the channel whole, its back bonds free of anions, the anions apart and the film unpolarised. Then r²SCAN relaxed it for up to about eight steps at one k-point, with the channel's inner planes held, and lined up the two sides by the potentials at their atoms. The insulator's edges are medians over 6 cells of the glass alone, which PET-MAD quenched and r²SCAN relaxed. They are from PBE0 with 1/ε∞ of exact exchange, in one snapshot of PET-MAD's zero-point and 300 K vibrations. The channel's edges are HSE06's at r²SCAN's lattice, with the valence edge raised as spin–orbit coupling raises r²SCAN's. The code is our DFT code, but for the channel's lattice and spin–orbit shift and the glass's ε∞, which are VASP's.", "check_against_measurements": {"summary": "This method failed its check, against internal photoemission from one group on 12 channels and photoemission from seven groups on silicon. Between channels, a change in the insulator's conduction edge over the channel's valence edge was 0.68 eV off (root mean square), where 0.5 was allowed and predicting no change gives 0.70. A change of insulator was 0.69 eV off for electrons, against 0.64, and 0.87 for holes, against 0.92. Without silica, both were about twice as far off as predicting no change. Against internal photoemission, the conduction edges of insulators other than silica lay 0.5 eV too low on silicon, on average, and 0.5 eV too high on germanium. Barriers for holes were 0.7 eV too high on average, and Al₂O₃'s and HfO₂'s on silicon 0.9 to 2.3 eV too high. Nine of the alloy channels weren't compared, SiGe among them. The channel's gap, which the barrier for electrons subtracts, is unchecked, as are the density, the permittivity and the bonds.", "properties": {}}, "caveats": ["The potential feels no long-range field, and it sets where the ions near the interface end up, and so the interface's dipole. Melting eight pairs again in r²SCAN moved their mean barriers by up to 0.7 eV, and the standard errors leave that out.", "A stack has a gap if r²SCAN gives it over 0.3 eV at its one k-point. The others are averaged in, and the mean is unsound if they are the majority.", "By our own rule, a cell is partly crystallised if its cations' strongest Bragg peak is over half a perfect crystal's. Glassy ones have 0.15 to 0.4 of it, and some lie between.", "The hybrid's gaps of these glasses can miss those of real films by about 2 eV either way. Silica's is 9.9 eV against a measured 8.9 (Afanas'ev and Stesmans, 2000)."], "against_photoemission": "This very pair wasn't compared. In the check's Ta₂O₅ on Si, the barrier for holes is 0.53 eV above one group's measured value. This design may miss by another amount.", "this_stack": {"electron_barrier_ev": 0.331, "hole_barrier_ev": 3.996, "r2scan_gap_at_one_k_point_ev": 0.571}, "mean_of_all_stacks": {"electron_barrier_ev": 0.523, "hole_barrier_ev": 3.8, "percent_with_a_gap": 90.0}, "partly_crystallised": false, "strongest_bragg_peak_of_the_cations": 0.312, "mean_atom_of_the_channel_faces": {"bonds_to_insulator_anions": 2.062, "bonds_to_insulator_cations": 0.0, "bonds_along_the_face": 0.0, "share_with_under_four_bonds": 0.0}, "largest_force_left_ev_angstrom": 0.112, "quench_ps": 13.8, "structure_from_learned_potential": {"lattice_angstrom": [[10.88, 0.0, 0.0], [0.0, 10.88, 0.0], [0.0, 0.0, 30.832]], "sites_fractional": [["Si", 0.0193, 0.0142, 0.4385], ["Si", 0.2185, 0.2258, 0.4385], ["Si", 0.9697, 0.4787, 0.4421], ["Si", 0.2608, 0.7622, 0.4427], ["Si", 0.4642, 0.9703, 0.4376], ["Si", 0.7584, 0.2766, 0.4399], ["Si", 0.5147, 0.5138, 0.4379], ["Si", 0.7164, 0.7218, 0.4391], ["Si", 0.1148, 0.374, 0.3974], ["Si", 0.3655, 0.1209, 0.3959], ["Si", 0.1243, 0.8701, 0.3964], ["Si", 0.3682, 0.6228, 0.3975], ["Si", 0.6216, 0.3757, 0.3936], ["Si", 0.8668, 0.1228, 0.3995], ["Si", 0.6147, 0.8685, 0.3961], ["Si", 0.8689, 0.6228, 0.3975], ["Si", 0.9934, 0.246, 0.3533], ["Si", 0.2457, 0.9959, 0.3515], ["Si", 0.9965, 0.7469, 0.3536], ["Si", 0.245, 0.4964, 0.3539], ["Si", 0.4956, 0.2457, 0.353], ["Si", 0.7454, 0.9968, 0.3543], ["Si", 0.4937, 0.7443, 0.3519], ["Si", 0.7491, 0.4998, 0.3514], ["Si", 0.125, 0.125, 0.3088], ["Si", 0.375, 0.375, 0.3088], ["Si", 0.125, 0.625, 0.3088], ["Si", 0.375, 0.875, 0.3088], ["Si", 0.625, 0.125, 0.3088], ["Si", 0.875, 0.375, 0.3088], ["Si", 0.625, 0.625, 0.3088], ["Si", 0.875, 0.875, 0.3088], ["Si", 0.0, 0.0, 0.2646], ["Si", 0.25, 0.25, 0.2646], ["Si", 0.0, 0.5, 0.2646], ["Si", 0.25, 0.75, 0.2646], ["Si", 0.5, 0.0, 0.2646], ["Si", 0.75, 0.25, 0.2646], ["Si", 0.5, 0.5, 0.2646], ["Si", 0.75, 0.75, 0.2646], ["Si", 0.125, 0.375, 0.2205], ["Si", 0.375, 0.125, 0.2205], ["Si", 0.125, 0.875, 0.2205], ["Si", 0.375, 0.625, 0.2205], ["Si", 0.625, 0.375, 0.2205], ["Si", 0.875, 0.125, 0.2205], ["Si", 0.625, 0.875, 0.2205], ["Si", 0.875, 0.625, 0.2205], ["Si", 0.0, 0.25, 0.1764], ["Si", 0.25, 0.0, 0.1764], ["Si", 0.0, 0.75, 0.1764], ["Si", 0.25, 0.5, 0.1764], ["Si", 0.5, 0.25, 0.1764], ["Si", 0.75, 0.0, 0.1764], ["Si", 0.5, 0.75, 0.1764], ["Si", 0.75, 0.5, 0.1764], ["Si", 0.125, 0.125, 0.1323], ["Si", 0.375, 0.375, 0.1323], ["Si", 0.125, 0.625, 0.1323], ["Si", 0.375, 0.875, 0.1323], ["Si", 0.625, 0.125, 0.1323], ["Si", 0.875, 0.375, 0.1323], ["Si", 0.625, 0.625, 0.1323], ["Si", 0.875, 0.875, 0.1323], ["Si", 0.0023, 0.0005, 0.0869], ["Si", 0.2546, 0.2428, 0.0887], ["Si", 0.0011, 0.5055, 0.0901], ["Si", 0.2517, 0.7475, 0.0858], ["Si", 0.5069, 0.9962, 0.0858], ["Si", 0.7494, 0.2444, 0.0889], ["Si", 0.4981, 0.5067, 0.0877], ["Si", 0.7479, 0.7517, 0.087], ["Si", 0.127, 0.376, 0.0503], ["Si", 0.3825, 0.1236, 0.0416], ["Si", 0.1312, 0.8784, 0.0417], ["Si", 0.3798, 0.6274, 0.0381], ["Si", 0.6261, 0.3762, 0.0481], ["Si", 0.8679, 0.1179, 0.0426], ["Si", 0.6225, 0.8645, 0.0396], ["Si", 0.8827, 0.6315, 0.0445], ["Si", 0.9749, 0.2806, 0.0098], ["Si", 0.2778, 0.9819, 0.9964], ["Si", 0.9869, 0.7737, 0.9978], ["Si", 0.2677, 0.4652, 0.0018], ["Si", 0.4881, 0.2776, 0.0012], ["Si", 0.7681, 0.9679, 0.9946], ["Si", 0.4403, 0.7506, 0.9737], ["Si", 0.7743, 0.479, 0.0076], ["O", 0.9899, 0.5927, 0.7931], ["O", 0.6147, 0.3835, 0.7994], ["Ta", 0.7804, 0.1823, 0.6433], ["O", 0.8613, 0.0735, 0.609], ["Ti", 0.6168, 0.1336, 0.9172], ["O", 0.8495, 0.1428, 0.6968], ["O", 0.7991, 0.6949, 0.8878], ["Ta", 0.1261, 0.599, 0.5324], ["O", 0.8857, 0.8436, 0.5692], ["O", 0.9347, 0.9114, 0.7553], ["O", 0.4198, 0.3069, 0.8529], ["O", 0.0868, 0.9891, 0.6205], ["O", 0.0409, 0.5776, 0.8826], ["O", 0.1915, 0.7285, 0.5684], ["Ti", 0.3681, 0.3675, 0.5207], ["O", 0.0804, 0.393, 0.7416], ["O", 0.2078, 0.0427, 0.9549], ["O", 0.988, 0.5636, 0.5758], ["O", 0.9532, 0.228, 0.8954], ["Ta", 0.2024, 0.8544, 0.6106], ["Ta", 0.4735, 0.1957, 0.6812], ["O", 0.7902, 0.4697, 0.8928], ["O", 0.8659, 0.3744, 0.4537], ["O", 0.0554, 0.0432, 0.8136], ["Ta", 0.9005, 0.5733, 0.8495], ["O", 0.6169, 0.6159, 0.4533], ["Ta", 0.1076, 0.9052, 0.856], ["O", 0.8788, 0.8708, 0.9808], ["O", 0.4575, 0.4455, 0.4804], ["Ta", 0.0457, 0.7643, 0.7663], ["O", 0.0256, 0.9891, 0.8999], ["O", 0.0619, 0.7117, 0.9577], ["O", 0.2194, 0.1959, 0.8851], ["O", 0.165, 0.8908, 0.7512], ["Ta", 0.8691, 0.5355, 0.6193], ["O", 0.529, 0.041, 0.4774], ["O", 0.2368, 0.4758, 0.5382], ["Ta", 0.6208, 0.2056, 0.7936], ["O", 0.2682, 0.9855, 0.8354], ["O", 0.046, 0.7729, 0.6325], ["Ti", 0.8458, 0.897, 0.5153], ["O", 0.1411, 0.1572, 0.7335], ["O", 0.1539, 0.6299, 0.7326], ["O", 0.7696, 0.78, 0.4838], ["Ta", 0.4177, 0.4756, 0.8419], ["O", 0.6802, 0.8869, 0.7337], ["Ta", 0.3014, 0.6361, 0.7655], ["O", 0.3958, 0.7528, 0.733], ["O", 0.9291, 0.6969, 0.7246], ["Ti", 0.1761, 0.0445, 0.777], ["O", 0.5666, 0.2154, 0.7369], ["O", 0.5644, 0.2414, 0.9565], ["O", 0.6591, 0.2366, 0.5748], ["Ta", 0.8087, 0.9984, 0.7338], ["O", 0.8301, 0.9035, 0.6742], ["O", 0.5628, 0.7343, 0.9411], ["O", 0.5389, 0.0035, 0.5642], ["O", 0.3344, 0.6835, 0.9448], ["O", 0.1981, 0.6944, 0.4842], ["O", 0.3429, 0.3018, 0.7064], ["Ta", 0.094, 0.1413, 0.9208], ["O", 0.3731, 0.9306, 0.6242], ["O", 0.4697, 0.0772, 0.8971], ["O", 0.7999, 0.6774, 0.6436], ["Ta", 0.962, 0.5199, 0.7314], ["O", 0.7599, 0.1102, 0.7802], ["O", 0.7004, 0.5404, 0.967], ["O", 0.3801, 0.1743, 0.6284], ["O", 0.9746, 0.9455, 0.4827], ["Ta", 0.2261, 0.3027, 0.7503], ["O", 0.5519, 0.3493, 0.6549], ["Ta", 0.1816, 0.6342, 0.9199], ["O", 0.5507, 0.5383, 0.8771], ["O", 0.9638, 0.4992, 0.6699], ["O", 0.1188, 0.1198, 0.4518], ["O", 0.6466, 0.6357, 0.721], ["O", 0.2514, 0.9768, 0.5602], ["O", 0.1903, 0.4942, 0.9577], ["O", 0.8034, 0.4632, 0.7441], ["Ta", 0.3617, 0.1332, 0.8528], ["O", 0.8982, 0.4004, 0.8281], ["Ta", 0.6073, 0.3877, 0.599], ["O", 0.0618, 0.2319, 0.9706], ["Ta", 0.609, 0.126, 0.5236], ["O", 0.3894, 0.8923, 0.9782], ["O", 0.0173, 0.5346, 0.488], ["Ta", 0.412, 0.8612, 0.6841], ["O", 0.4686, 0.4243, 0.5687], ["O", 0.4313, 0.2001, 0.5379], ["O", 0.7531, 0.0303, 0.521], ["O", 0.1914, 0.7912, 0.8886], ["Ta", 0.936, 0.9008, 0.6242], ["Ta", 0.6584, 0.5418, 0.7724], ["O", 0.48, 0.5853, 0.7919], ["O", 0.8733, 0.3769, 0.9888], ["Ta", 0.3857, 0.0646, 0.5802], ["O", 0.7128, 0.0305, 0.9494], ["O", 0.7489, 0.6248, 0.8109], ["O", 0.9966, 0.8004, 0.8271], ["O", 0.2932, 0.5428, 0.8722], ["O", 0.2797, 0.1934, 0.7957], ["O", 0.5009, 0.1002, 0.8127], ["O", 0.22, 0.7226, 0.8053], ["O", 0.6238, 0.1198, 0.6563], ["O", 0.5637, 0.8045, 0.6623], ["O", 0.8093, 0.3528, 0.6304], ["O", 0.7144, 0.5189, 0.586], ["Ti", 0.7082, 0.7634, 0.6885], ["Ti", 0.8321, 0.3165, 0.8721], ["O", 0.365, 0.8673, 0.4554], ["O", 0.2973, 0.4539, 0.7845], ["O", 0.3771, 0.3699, 0.986], ["O", 0.2672, 0.2862, 0.4829], ["O", 0.2677, 0.7803, 0.6627], ["Ta", 0.6679, 0.615, 0.9139], ["O", 0.6907, 0.2111, 0.8657], ["O", 0.4179, 0.0289, 0.7016], ["O", 0.6799, 0.2416, 0.4829]]}, "structure_after_r2scan": {"lattice_angstrom": [[10.88, 0.0, 0.0], [0.0, 10.88, 0.0], [0.0, 0.0, 30.832]], "sites_fractional": [["Si", 0.023, 0.0184, 0.439], ["Si", 0.2195, 0.2276, 0.4393], ["Si", 0.9725, 0.4812, 0.4424], ["Si", 0.2661, 0.7685, 0.4424], ["Si", 0.4678, 0.9729, 0.4376], ["Si", 0.763, 0.2826, 0.4405], ["Si", 0.5184, 0.519, 0.4372], ["Si", 0.7171, 0.7249, 0.439], ["Si", 0.1167, 0.376, 0.3981], ["Si", 0.368, 0.1243, 0.3969], ["Si", 0.1261, 0.8736, 0.3969], ["Si", 0.3697, 0.6259, 0.3978], ["Si", 0.6244, 0.3782, 0.3942], ["Si", 0.8684, 0.1257, 0.4007], ["Si", 0.6166, 0.871, 0.396], ["Si", 0.8712, 0.6258, 0.3983], ["Si", 0.995, 0.2476, 0.3535], ["Si", 0.2484, 0.9984, 0.3517], ["Si", 0.9987, 0.7488, 0.3537], ["Si", 0.2466, 0.4979, 0.3539], ["Si", 0.4978, 0.2477, 0.3531], ["Si", 0.7477, 0.9992, 0.3543], ["Si", 0.4954, 0.7462, 0.3517], ["Si", 0.7515, 0.502, 0.3515], ["Si", 0.125, 0.125, 0.3088], ["Si", 0.375, 0.375, 0.3088], ["Si", 0.125, 0.625, 0.3088], ["Si", 0.375, 0.875, 0.3088], ["Si", 0.625, 0.125, 0.3088], ["Si", 0.875, 0.375, 0.3088], ["Si", 0.625, 0.625, 0.3088], ["Si", 0.875, 0.875, 0.3088], ["Si", 0.0, 0.0, 0.2646], ["Si", 0.25, 0.25, 0.2646], ["Si", 0.0, 0.5, 0.2646], ["Si", 0.25, 0.75, 0.2646], ["Si", 0.5, 0.0, 0.2646], ["Si", 0.75, 0.25, 0.2646], ["Si", 0.5, 0.5, 0.2646], ["Si", 0.75, 0.75, 0.2646], ["Si", 0.125, 0.375, 0.2205], ["Si", 0.375, 0.125, 0.2205], ["Si", 0.125, 0.875, 0.2205], ["Si", 0.375, 0.625, 0.2205], ["Si", 0.625, 0.375, 0.2205], ["Si", 0.875, 0.125, 0.2205], ["Si", 0.625, 0.875, 0.2205], ["Si", 0.875, 0.625, 0.2205], ["Si", 0.0, 0.25, 0.1764], ["Si", 0.25, 0.0, 0.1764], ["Si", 0.0, 0.75, 0.1764], ["Si", 0.25, 0.5, 0.1764], ["Si", 0.5, 0.25, 0.1764], ["Si", 0.75, 0.0, 0.1764], ["Si", 0.5, 0.75, 0.1764], ["Si", 0.75, 0.5, 0.1764], ["Si", 0.125, 0.125, 0.1323], ["Si", 0.375, 0.375, 0.1323], ["Si", 0.125, 0.625, 0.1323], ["Si", 0.375, 0.875, 0.1323], ["Si", 0.625, 0.125, 0.1323], ["Si", 0.875, 0.375, 0.1323], ["Si", 0.625, 0.625, 0.1323], ["Si", 0.875, 0.875, 0.1323], ["Si", 0.0028, 0.0004, 0.0877], ["Si", 0.2549, 0.2437, 0.0893], ["Si", 0.0012, 0.5055, 0.0904], ["Si", 0.2524, 0.7462, 0.0865], ["Si", 0.5089, 0.9938, 0.0859], ["Si", 0.7507, 0.2437, 0.0894], ["Si", 0.4982, 0.5057, 0.0884], ["Si", 0.7473, 0.7524, 0.0865], ["Si", 0.1275, 0.3761, 0.0511], ["Si", 0.3843, 0.1244, 0.0433], ["Si", 0.1332, 0.8798, 0.0432], ["Si", 0.3777, 0.6236, 0.0393], ["Si", 0.628, 0.3767, 0.0491], ["Si", 0.8696, 0.1174, 0.0431], ["Si", 0.6181, 0.8596, 0.0367], ["Si", 0.8838, 0.6323, 0.0447], ["Si", 0.9773, 0.2786, 0.0114], ["Si", 0.2807, 0.9836, 0.9988], ["Si", 0.9904, 0.776, 0.9996], ["Si", 0.2689, 0.4637, 0.0032], ["Si", 0.4903, 0.2773, 0.0031], ["Si", 0.7707, 0.9689, 0.9967], ["Si", 0.4542, 0.7561, 0.9814], ["Si", 0.7769, 0.4777, 0.0089], ["O", 0.9965, 0.6064, 0.7934], ["O", 0.6283, 0.3902, 0.7993], ["Ta", 0.7834, 0.1902, 0.6393], ["O", 0.8665, 0.0777, 0.6078], ["Ti", 0.6259, 0.1389, 0.9184], ["O", 0.8515, 0.1521, 0.6939], ["O", 0.8079, 0.6971, 0.8896], ["Ta", 0.1333, 0.6056, 0.5314], ["O", 0.889, 0.8444, 0.5683], ["O", 0.9462, 0.9252, 0.7534], ["O", 0.4299, 0.3177, 0.8544], ["O", 0.0889, 0.9938, 0.6193], ["O", 0.0515, 0.589, 0.883], ["O", 0.1991, 0.7321, 0.5702], ["Ti", 0.3718, 0.3731, 0.5199], ["O", 0.0922, 0.4072, 0.742], ["O", 0.2123, 0.0445, 0.9568], ["O", 0.9949, 0.5705, 0.5761], ["O", 0.9647, 0.2346, 0.896], ["Ta", 0.2078, 0.8616, 0.6104], ["Ta", 0.4822, 0.204, 0.6804], ["O", 0.8047, 0.473, 0.894], ["O", 0.8696, 0.3785, 0.4568], ["O", 0.071, 0.0568, 0.8128], ["Ta", 0.9108, 0.5793, 0.8514], ["O", 0.619, 0.6196, 0.4548], ["Ta", 0.1285, 0.9119, 0.8554], ["O", 0.8822, 0.8721, 0.9822], ["O", 0.4607, 0.4514, 0.4803], ["Ta", 0.0545, 0.7776, 0.7658], ["O", 0.0409, 0.9959, 0.8979], ["O", 0.0701, 0.7163, 0.9598], ["O", 0.2338, 0.2029, 0.8878], ["O", 0.1771, 0.9006, 0.752], ["Ta", 0.8762, 0.5454, 0.6189], ["O", 0.5362, 0.0406, 0.4782], ["O", 0.2431, 0.4823, 0.539], ["Ta", 0.6327, 0.2131, 0.7927], ["O", 0.2838, 0.9952, 0.8351], ["O", 0.0512, 0.779, 0.633], ["Ti", 0.8489, 0.9008, 0.5144], ["O", 0.154, 0.171, 0.7333], ["O", 0.1651, 0.6429, 0.7347], ["O", 0.7681, 0.7864, 0.484], ["Ta", 0.426, 0.4862, 0.8433], ["O", 0.6894, 0.8978, 0.7334], ["Ta", 0.3132, 0.65, 0.7671], ["O", 0.4063, 0.7642, 0.7337], ["O", 0.9398, 0.7078, 0.7244], ["Ti", 0.1887, 0.0577, 0.7762], ["O", 0.5752, 0.2218, 0.7365], ["O", 0.5693, 0.2426, 0.9584], ["O", 0.6678, 0.2411, 0.5766], ["Ta", 0.8179, 0.0102, 0.7319], ["O", 0.835, 0.9116, 0.6735], ["O", 0.5696, 0.7346, 0.9437], ["O", 0.5467, 0.0123, 0.5664], ["O", 0.342, 0.6904, 0.9499], ["O", 0.2062, 0.702, 0.4853], ["O", 0.3563, 0.3145, 0.7074], ["Ta", 0.1046, 0.1458, 0.9221], ["O", 0.3797, 0.9365, 0.6243], ["O", 0.4777, 0.084, 0.8974], ["O", 0.8075, 0.6897, 0.6435], ["Ta", 0.9711, 0.5311, 0.7321], ["O", 0.7723, 0.1186, 0.7799], ["O", 0.7024, 0.5348, 0.9673], ["O", 0.3863, 0.181, 0.6287], ["O", 0.9799, 0.9462, 0.4832], ["Ta", 0.2378, 0.3161, 0.7505], ["O", 0.5628, 0.3565, 0.6546], ["Ta", 0.1945, 0.6417, 0.9235], ["O", 0.5609, 0.5421, 0.878], ["O", 0.9672, 0.5108, 0.6707], ["O", 0.1209, 0.123, 0.4548], ["O", 0.6575, 0.6466, 0.7218], ["O", 0.2572, 0.9823, 0.5606], ["O", 0.1954, 0.4954, 0.9582], ["O", 0.8144, 0.4724, 0.7454], ["Ta", 0.3724, 0.1449, 0.8537], ["O", 0.9134, 0.4079, 0.8288], ["Ta", 0.6147, 0.3957, 0.5981], ["O", 0.0657, 0.2326, 0.9719], ["Ta", 0.6145, 0.1298, 0.5226], ["O", 0.3922, 0.8958, 0.981], ["O", 0.0253, 0.5382, 0.488], ["Ta", 0.4163, 0.8732, 0.6843], ["O", 0.4742, 0.4268, 0.5689], ["O", 0.437, 0.2048, 0.5378], ["O", 0.7604, 0.0378, 0.5219], ["O", 0.2014, 0.7991, 0.8907], ["Ta", 0.9389, 0.9032, 0.6228], ["Ta", 0.6679, 0.5509, 0.7729], ["O", 0.4914, 0.5954, 0.7935], ["O", 0.8754, 0.3746, 0.9906], ["Ta", 0.3918, 0.0717, 0.5798], ["O", 0.7173, 0.033, 0.9505], ["O", 0.7576, 0.6316, 0.8119], ["O", 0.0104, 0.8165, 0.8259], ["O", 0.3038, 0.5526, 0.8748], ["O", 0.2894, 0.2081, 0.7966], ["O", 0.5124, 0.1115, 0.8133], ["O", 0.2367, 0.7382, 0.8076], ["O", 0.6283, 0.1244, 0.6566], ["O", 0.5671, 0.8118, 0.6622], ["O", 0.8196, 0.3616, 0.6295], ["O", 0.7195, 0.53, 0.5873], ["Ti", 0.7122, 0.7747, 0.6879], ["Ti", 0.8443, 0.3216, 0.8721], ["O", 0.3689, 0.8724, 0.4573], ["O", 0.3079, 0.466, 0.7861], ["O", 0.3783, 0.3678, 0.9876], ["O", 0.2705, 0.2896, 0.4837], ["O", 0.2673, 0.7974, 0.6658], ["Ta", 0.6745, 0.6199, 0.9162], ["O", 0.7017, 0.2179, 0.8678], ["O", 0.4216, 0.0402, 0.7024], ["O", 0.6827, 0.2497, 0.4842]]}, "definitions": "The barrier for holes is the channel's valence edge less the insulator's, and that for electrons is the insulator's conduction edge less the channel's. By our own rule, the glass's valence edge passes over one filled level for every 20 anions, which in oxides usually puts it 0.2 to 0.7 eV under the highest, and with nitrogen can put it further. Its conduction edge passes over up to as many empty levels that are spread over fewer than ten atoms.", "run_times": ["r²SCAN and HSE06 on the channel's crystal in our DFT code (8 atoms): 26 s on 16 vCPUs (Intel Xeon).", "melt, quench and vibrations of the glass with PET-MAD, 6 runs (102 atoms): 1,696 to 1,771 s each on 4 vCPUs (AMD EPYC).", "r²SCAN relaxation of the glass in our DFT code, 6 runs (102 atoms): 335 to 1,285 s each on 16 vCPUs (AMD EPYC, Intel Xeon).", "levels of the glass in our DFT code, once with HSE06 and twice with dielectric-dependent PBE0, 6 runs (102 atoms): 290 to 463 s each on 16 vCPUs (AMD EPYC, Intel Xeon).", "melt and quench of the insulator on the channel with PET-MAD, 10 runs (206 atoms): 514 to 910 s each on 16 vCPUs (AMD EPYC, Intel Xeon).", "r²SCAN relaxation of the stack in our DFT code, 10 runs (206 atoms): 145 to 740 s each on 16 vCPUs (AMD EPYC, Intel Xeon)."]}